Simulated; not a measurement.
{"material": "amorphous Mg₀.₅Y₀.₅O₀.₉₁N₀.₂₃ on monolayer WS₂", "family": "amorphous insulators on monolayer channels", "design": {"channel": "WS2", "host": "Y", "guest": "Mg", "share": 0.5, "nitrogen": 0.2}, "what": "one periodic stack of amorphous Mg₀.₅Y₀.₅O₀.₉₁N₀.₂₃ and monolayer WS₂, with two interfaces", "formula": "Mg29W12Y29H8N13O57S24", "method": "A stack is periodic, with one perfect trigonal prismatic sheet of 12 formula units between the two faces of a film of the insulator. The film was melted and quenched alone by the learned potential PET-MAD, with every mass set to 25 u, and four hydrogens on each face, which extra anions balance (two H₂O in an oxide). Restraints kept it within 21 Å, the anions apart, and each hydrogen on an anion near its face. That potential, with D3's dispersion, laid the sheet on the film and set the stack's height. Then r²SCAN+rVV10 relaxed its atoms for up to about eight steps at Γ, and r²SCAN at one other k-point lined up the sheet and the film's middle by the potentials at their atoms. The insulator's edges are medians over 6 cells of the glass alone, which PET-MAD quenched and r²SCAN relaxed. They are from PBE0 with 1/ε∞ of exact exchange, in one snapshot of PET-MAD's zero-point and 300 K vibrations. The sheet is cut from the 2H crystal, as r²SCAN+rVV10 relaxes that. Its edges are the free sheet's in HSE06, each moved as spin–orbit coupling moves r²SCAN's. The code is our DFT code, but for the crystal, the spin–orbit shifts and the glass's ε∞, which are VASP's.", "check_against_measurements": {"summary": "This method failed its check, against 20 barriers for holes by photoemission on MoS₂ and WS₂ of one or more layers. A change of insulator was 1.31 eV off (root mean square), where 0.5 was allowed and predicting no change gives 1.28. The values were 1.0 eV off, and the worst, one each of TiO₂ and ZnO, 2.5 eV. Three changes of channel on silica were 0.95 eV off, against 0.57. Six conduction edges by internal photoemission were from 0.4 eV too low to 1.4 eV too high. These figures are from before hydrogen was tethered to the anions in the melt. The channel's gap, which the barrier for electrons subtracts, is unchecked, as are the density, the permittivity and the bonds.", "properties": {}}, "caveats": ["The barriers rest on the dipoles of the film's faces, which the potential and the assumed amount of hydrogen set, and the standard errors leave that out. The potential feels no long-range field, and nothing keeps a film unpolarised. So a stack's barriers are for the film's middle, between faces whose own can differ by 2 eV. An insulator that is grown on a sheet may meet it quite differently, and its screening of the sheet's gap isn't included.", "A stack has a gap if r²SCAN gives it over 0.3 eV at its one k-point. The others are averaged in, and the mean is unsound if they are the majority.", "By our own rule, a cell is partly crystallised if its cations' strongest Bragg peak is over half a perfect crystal's. Glassy ones have 0.15 to 0.4 of it, and some lie between.", "The hybrid's gaps of these glasses can miss those of real films by about 2 eV either way. Silica's is 9.9 eV against a measured 8.9 (Afanas'ev and Stesmans, 2000).", "The quick quench leaves defects in some films, such as molecules of water, or silicon with under four anions."], "against_photoemission": "This very pair wasn't compared. In the check's Y₂O₃ on monolayer WS₂, the barrier for holes is 1.40 eV below one group's measured value. Nitrogen moves the valence edge, and this design may miss by another amount.", "this_stack": {"electron_barrier_ev": null, "hole_barrier_ev": null, "r2scan_gap_at_one_k_point_ev": 0.075}, "mean_of_all_stacks": {"electron_barrier_ev": null, "hole_barrier_ev": null, "percent_with_a_gap": 31.25}, "partly_crystallised": false, "strongest_bragg_peak_of_the_cations": 0.265, "closest_pair_across_without_hydrogen": {"atoms": "S–O", "angstrom": 2.84}, "hydrogens_on_no_anion": 0, "oxygens_with_two_or_more_hydrogens": 0, "quench_ps": 15.3, "structure_from_learned_potential": {"lattice_angstrom": [[10.97, 0.0, 0.0], [-5.485, 9.5, 0.0], [0.0, 0.0, 24.957]], "sites_fractional": [["W", 0.156, 0.6748, 0.0546], ["S", 0.8243, 0.3445, 0.9908], ["S", 0.824, 0.3427, 0.1165], ["W", 0.3251, 0.0113, 0.0544], ["S", 0.9908, 0.6775, 0.9921], ["S", 0.9902, 0.6776, 0.1164], ["W", 0.1583, 0.1786, 0.0531], ["S", 0.8255, 0.8442, 0.991], ["S", 0.8238, 0.8459, 0.1162], ["W", 0.3241, 0.5118, 0.0526], ["S", 0.9913, 0.1775, 0.9906], ["S", 0.9923, 0.1777, 0.1162], ["W", 0.4924, 0.8443, 0.0543], ["S", 0.1565, 0.5108, 0.9904], ["S", 0.1576, 0.5089, 0.1165], ["W", 0.4899, 0.3433, 0.0533], ["S", 0.1583, 0.01, 0.9913], ["S", 0.1598, 0.0139, 0.116], ["W", 0.6585, 0.6791, 0.054], ["S", 0.3251, 0.3448, 0.9901], ["S", 0.3247, 0.3467, 0.1147], ["W", 0.8247, 0.0115, 0.0533], ["S", 0.4936, 0.68, 0.9912], ["S", 0.4898, 0.6762, 0.1163], ["W", 0.6579, 0.1775, 0.0533], ["S", 0.3226, 0.8413, 0.9934], ["S", 0.3248, 0.843, 0.1167], ["W", 0.8248, 0.5098, 0.0542], ["S", 0.4907, 0.1766, 0.9908], ["S", 0.491, 0.178, 0.116], ["W", 0.9915, 0.845, 0.0542], ["S", 0.6586, 0.5114, 0.9926], ["S", 0.6561, 0.5099, 0.1158], ["W", 0.9906, 0.3438, 0.0535], ["S", 0.657, 0.01, 0.9903], ["S", 0.6583, 0.0117, 0.1166], ["Mg", 0.3083, 0.4017, 0.7041], ["Mg", 0.0808, 0.8148, 0.2858], ["O", 0.6682, 0.468, 0.756], ["O", 0.7609, 0.0528, 0.5158], ["O", 0.6355, 0.3343, 0.227], ["O", 0.1477, 0.7143, 0.2304], ["Y", 0.1633, 0.6073, 0.5062], ["O", 0.3944, 0.9471, 0.8799], ["Mg", 0.6736, 0.8912, 0.7524], ["Mg", 0.4295, 0.239, 0.2655], ["Y", 0.4623, 0.4906, 0.5623], ["O", 0.5391, 0.9982, 0.398], ["O", 0.7413, 0.0689, 0.2668], ["Mg", 0.4421, 0.7963, 0.5611], ["O", 0.9984, 0.0853, 0.2694], ["N", 0.7476, 0.153, 0.712], ["O", 0.3925, 0.5644, 0.8743], ["Y", 0.8271, 0.5044, 0.8269], ["O", 0.0363, 0.0503, 0.5174], ["O", 0.7312, 0.8315, 0.3255], ["Y", 0.502, 0.8026, 0.8572], ["O", 0.8802, 0.0404, 0.6178], ["O", 0.2121, 0.5253, 0.7183], ["Y", 0.516, 0.6543, 0.3002], ["O", 0.0525, 0.669, 0.8621], ["O", 0.1652, 0.2054, 0.6894], ["N", 0.5121, 0.87, 0.6849], ["O", 0.1451, 0.5348, 0.4191], ["O", 0.4368, 0.9911, 0.2363], ["Y", 0.692, 0.0593, 0.6336], ["Y", 0.8112, 0.9127, 0.2434], ["N", 0.1133, 0.384, 0.5463], ["O", 0.32, 0.263, 0.5583], ["N", 0.2137, 0.8229, 0.7134], ["Mg", 0.3654, 0.7907, 0.2333], ["Y", 0.3499, 0.7446, 0.4003], ["Y", 0.0707, 0.7808, 0.6254], ["Mg", 0.0741, 0.3505, 0.389], ["O", 0.3215, 0.7246, 0.8057], ["Y", 0.0205, 0.8428, 0.4786], ["Y", 0.1739, 0.505, 0.6291], ["Y", 0.2248, 0.4804, 0.808], ["Y", 0.0044, 0.6171, 0.3877], ["Y", 0.8911, 0.0444, 0.4486], ["O", 0.4168, 0.0913, 0.7842], ["N", 0.8672, 0.1556, 0.38], ["Mg", 0.7915, 0.6477, 0.7142], ["N", 0.4976, 0.2003, 0.682], ["O", 0.1602, 0.7749, 0.4516], ["O", 0.035, 0.9331, 0.6652], ["O", 0.9184, 0.7559, 0.5588], ["O", 0.6264, 0.4392, 0.5664], ["O", 0.5153, 0.5029, 0.4756], ["Mg", 0.5386, 0.5403, 0.8136], ["Mg", 0.0298, 0.6212, 0.7292], ["Y", 0.7996, 0.8733, 0.5563], ["O", 0.3022, 0.252, 0.2162], ["Mg", 0.1822, 0.2618, 0.503], ["N", 0.4227, 0.766, 0.483], ["O", 0.614, 0.9963, 0.8076], ["Y", 0.393, 0.9859, 0.3215], ["Y", 0.2517, 0.0469, 0.7079], ["O", 0.5696, 0.2042, 0.3135], ["O", 0.6333, 0.407, 0.3917], ["O", 0.7585, 0.8227, 0.4652], ["Mg", 0.5452, 0.1154, 0.8436], ["Mg", 0.9311, 0.8762, 0.7932], ["O", 0.9332, 0.7081, 0.7744], ["Mg", 0.8323, 0.7756, 0.3781], ["Mg", 0.9219, 0.2141, 0.2994], ["Y", 0.8662, 0.2853, 0.5344], ["O", 0.8972, 0.6863, 0.3235], ["O", 0.6171, 0.7425, 0.8058], ["O", 0.7304, 0.7824, 0.6954], ["Y", 0.4256, 0.4101, 0.3955], ["Y", 0.844, 0.204, 0.794], ["O", 0.5067, 0.0022, 0.5743], ["Y", 0.4853, 0.1968, 0.5935], ["Y", 0.7512, 0.3525, 0.6952], ["O", 0.2659, 0.0142, 0.6143], ["N", 0.2306, 0.0397, 0.3019], ["O", 0.468, 0.4258, 0.3056], ["N", 0.9024, 0.578, 0.6617], ["O", 0.1336, 0.0047, 0.7915], ["O", 0.8886, 0.0153, 0.7665], ["O", 0.8608, 0.6571, 0.4344], ["N", 0.8978, 0.4205, 0.3287], ["Y", 0.7231, 0.4685, 0.3047], ["O", 0.0002, 0.9483, 0.4033], ["N", 0.354, 0.3782, 0.7787], ["O", 0.3874, 0.5204, 0.6412], ["O", 0.7534, 0.2836, 0.6053], ["Y", 0.7048, 0.4669, 0.4769], ["Mg", 0.552, 0.7149, 0.6583], ["Mg", 0.6263, 0.146, 0.2418], ["O", 0.6616, 0.5309, 0.8678], ["Y", 0.1118, 0.1195, 0.3452], ["Mg", 0.3628, 0.8966, 0.6389], ["Y", 0.1198, 0.5337, 0.2862], ["O", 0.1968, 0.2689, 0.4227], ["O", 0.4686, 0.8244, 0.3121], ["Mg", 0.569, 0.0081, 0.4848], ["O", 0.6666, 0.673, 0.2337], ["O", 0.995, 0.8681, 0.2228], ["O", 0.6809, 0.2459, 0.4754], ["Mg", 0.2857, 0.3908, 0.2552], ["Mg", 0.5369, 0.0475, 0.7349], ["O", 0.5834, 0.7358, 0.5793], ["N", 0.2358, 0.7079, 0.5924], ["O", 0.4684, 0.6245, 0.3872], ["Mg", 0.8232, 0.5229, 0.5872], ["Mg", 0.1277, 0.1789, 0.7807], ["O", 0.3322, 0.5931, 0.2449], ["Mg", 0.1491, 0.0694, 0.2292], ["Mg", 0.5568, 0.6979, 0.46], ["Mg", 0.4835, 0.2941, 0.7586], ["N", 0.1407, 0.3524, 0.3127], ["Mg", 0.6679, 0.9677, 0.3406], ["Mg", 0.3351, 0.7328, 0.727], ["O", 0.7265, 0.2797, 0.8452], ["O", 0.9142, 0.5039, 0.5186], ["Y", 0.2152, 0.8612, 0.8109], ["Mg", 0.9003, 0.9796, 0.6901], ["Y", 0.7045, 0.2339, 0.3869], ["O", 0.1897, 0.7412, 0.3343], ["O", 0.0563, 0.2786, 0.8225], ["O", 0.9222, 0.434, 0.7635], ["Y", 0.1225, 0.1175, 0.6063], ["H", 0.1152, 0.7056, 0.194], ["H", 0.6302, 0.6238, 0.2004], ["H", 0.6442, 0.3764, 0.1923], ["H", 0.9757, 0.8031, 0.1938], ["H", 0.3807, 0.5059, 0.9048], ["H", 0.364, 0.9456, 0.9162], ["H", 0.6505, 0.5407, 0.9053], ["H", 0.082, 0.6542, 0.8966]]}, "structure_after_r2scan": {"lattice_angstrom": [[10.97, 0.0, 0.0], [-5.485, 9.5, 0.0], [0.0, 0.0, 24.957]], "sites_fractional": [["W", 0.1249, 0.7179, 0.0535], ["S", 0.793, 0.3861, 0.9894], ["S", 0.7951, 0.3861, 0.1147], ["W", 0.2938, 0.055, 0.0543], ["S", 0.9596, 0.7198, 0.9902], ["S", 0.9578, 0.7162, 0.1153], ["W", 0.1272, 0.2214, 0.0536], ["S", 0.7934, 0.8865, 0.9912], ["S", 0.794, 0.8878, 0.1172], ["W", 0.2943, 0.5526, 0.0529], ["S", 0.9598, 0.2184, 0.99], ["S", 0.9602, 0.2213, 0.1163], ["W", 0.4613, 0.8882, 0.0543], ["S", 0.1281, 0.5535, 0.9901], ["S", 0.1266, 0.5503, 0.1155], ["W", 0.4575, 0.3845, 0.0538], ["S", 0.1265, 0.0532, 0.9911], ["S", 0.1264, 0.0547, 0.1162], ["W", 0.6267, 0.7214, 0.0542], ["S", 0.2929, 0.3853, 0.9906], ["S", 0.2934, 0.3873, 0.1167], ["W", 0.7935, 0.0539, 0.0537], ["S", 0.4617, 0.7225, 0.9908], ["S", 0.459, 0.72, 0.1168], ["W", 0.626, 0.2195, 0.0527], ["S", 0.2916, 0.8867, 0.9932], ["S", 0.2926, 0.8864, 0.1166], ["W", 0.7931, 0.5521, 0.0526], ["S", 0.4586, 0.2191, 0.9902], ["S", 0.4601, 0.2199, 0.1166], ["W", 0.9597, 0.8855, 0.0538], ["S", 0.6246, 0.5536, 0.9918], ["S", 0.6257, 0.5514, 0.1158], ["W", 0.9604, 0.3858, 0.0521], ["S", 0.6269, 0.0528, 0.9905], ["S", 0.6278, 0.0555, 0.1167], ["Mg", 0.3185, 0.3799, 0.7037], ["Mg", 0.0914, 0.8197, 0.2864], ["O", 0.6807, 0.4374, 0.7602], ["O", 0.7642, 0.0458, 0.5144], ["O", 0.6385, 0.3323, 0.226], ["O", 0.1596, 0.72, 0.2288], ["Y", 0.1695, 0.6052, 0.5069], ["O", 0.4048, 0.9165, 0.8812], ["Mg", 0.6654, 0.8435, 0.7541], ["Mg", 0.4373, 0.2409, 0.2651], ["Y", 0.4689, 0.4682, 0.562], ["O", 0.5505, 0.0053, 0.399], ["O", 0.7488, 0.0662, 0.2673], ["Mg", 0.4485, 0.7822, 0.561], ["O", 0.0075, 0.0865, 0.2705], ["N", 0.7618, 0.1335, 0.7135], ["O", 0.3319, 0.5346, 0.8783], ["Y", 0.8396, 0.4777, 0.8305], ["O", 0.0399, 0.0591, 0.5103], ["O", 0.7356, 0.8316, 0.3306], ["Y", 0.4868, 0.7592, 0.8554], ["O", 0.8785, 0.0121, 0.6172], ["O", 0.223, 0.5015, 0.7155], ["Y", 0.5222, 0.653, 0.3033], ["O", 0.0671, 0.6451, 0.8641], ["O", 0.1942, 0.1984, 0.6722], ["N", 0.5218, 0.8506, 0.6843], ["O", 0.1455, 0.5335, 0.4184], ["O", 0.4489, 0.9912, 0.2362], ["Y", 0.701, 0.0473, 0.6323], ["Y", 0.8208, 0.9078, 0.2508], ["N", 0.126, 0.3844, 0.5401], ["O", 0.3233, 0.2409, 0.5539], ["N", 0.2219, 0.8078, 0.7138], ["Mg", 0.376, 0.7915, 0.239], ["Y", 0.3524, 0.742, 0.4009], ["Y", 0.0738, 0.7599, 0.6262], ["Mg", 0.0937, 0.3536, 0.3891], ["O", 0.3178, 0.7004, 0.8011], ["Y", 0.0561, 0.8647, 0.4761], ["Y", 0.1842, 0.4795, 0.6258], ["Y", 0.1868, 0.4613, 0.8025], ["Y", 0.0127, 0.6213, 0.3863], ["Y", 0.8913, 0.0386, 0.4447], ["O", 0.4282, 0.0653, 0.7862], ["N", 0.881, 0.1638, 0.3794], ["Mg", 0.7935, 0.6193, 0.7168], ["N", 0.5139, 0.1767, 0.6822], ["O", 0.1831, 0.7836, 0.4472], ["O", 0.0386, 0.9095, 0.6725], ["O", 0.9721, 0.8138, 0.5597], ["O", 0.6335, 0.419, 0.5676], ["O", 0.5306, 0.499, 0.4765], ["Mg", 0.5504, 0.501, 0.8076], ["Mg", 0.0383, 0.6104, 0.7307], ["Y", 0.8035, 0.8672, 0.5492], ["O", 0.3122, 0.2558, 0.2121], ["Mg", 0.1909, 0.2583, 0.5006], ["N", 0.4301, 0.7646, 0.4826], ["O", 0.6171, 0.9602, 0.8079], ["Y", 0.4027, 0.9899, 0.3234], ["Y", 0.2534, 0.0362, 0.707], ["O", 0.577, 0.2071, 0.3142], ["O", 0.6632, 0.4267, 0.3907], ["O", 0.7563, 0.8149, 0.4581], ["Mg", 0.5577, 0.0847, 0.8443], ["Mg", 0.9513, 0.8621, 0.7883], ["O", 0.9367, 0.6837, 0.7778], ["Mg", 0.8355, 0.7728, 0.3845], ["Mg", 0.9319, 0.2177, 0.2993], ["Y", 0.8814, 0.2809, 0.5301], ["O", 0.9065, 0.696, 0.3256], ["O", 0.5962, 0.6926, 0.8065], ["O", 0.7254, 0.7449, 0.6965], ["Y", 0.4448, 0.4076, 0.3959], ["Y", 0.8502, 0.159, 0.7961], ["O", 0.514, 0.9896, 0.5753], ["Y", 0.4839, 0.1761, 0.594], ["Y", 0.7671, 0.3296, 0.6995], ["O", 0.2705, 0.993, 0.6153], ["N", 0.2444, 0.0472, 0.3009], ["O", 0.4741, 0.4234, 0.3053], ["N", 0.9054, 0.5576, 0.6652], ["O", 0.1474, 0.9911, 0.795], ["O", 0.8718, 0.9715, 0.7664], ["O", 0.8884, 0.6688, 0.441], ["N", 0.9041, 0.4255, 0.3226], ["Y", 0.7348, 0.4801, 0.3026], ["O", 0.0113, 0.9515, 0.402], ["N", 0.3651, 0.3427, 0.7775], ["O", 0.3995, 0.5041, 0.64], ["O", 0.7795, 0.2735, 0.6067], ["Y", 0.7271, 0.475, 0.4797], ["Mg", 0.5603, 0.6968, 0.6542], ["Mg", 0.6362, 0.1483, 0.2446], ["O", 0.6585, 0.49, 0.8691], ["Y", 0.1254, 0.1246, 0.3459], ["Mg", 0.3681, 0.8808, 0.64], ["Y", 0.1223, 0.5323, 0.2844], ["O", 0.2183, 0.2735, 0.4203], ["O", 0.4753, 0.8246, 0.3143], ["Mg", 0.5718, 0.9916, 0.4834], ["O", 0.686, 0.6632, 0.2406], ["O", 0.0059, 0.8737, 0.2226], ["O", 0.7127, 0.2651, 0.4729], ["Mg", 0.2976, 0.3943, 0.2546], ["Mg", 0.5459, 0.0215, 0.7347], ["O", 0.5907, 0.7197, 0.575], ["N", 0.2446, 0.6897, 0.5946], ["O", 0.4671, 0.6134, 0.388], ["Mg", 0.8191, 0.4717, 0.5946], ["Mg", 0.1817, 0.1797, 0.8025], ["O", 0.3482, 0.5972, 0.2433], ["Mg", 0.1582, 0.0755, 0.2305], ["Mg", 0.5552, 0.6869, 0.4607], ["Mg", 0.4961, 0.2614, 0.7574], ["N", 0.1504, 0.3562, 0.3108], ["Mg", 0.674, 0.9703, 0.3425], ["Mg", 0.3396, 0.7102, 0.7231], ["O", 0.7404, 0.2494, 0.8452], ["O", 0.928, 0.5078, 0.5272], ["Y", 0.231, 0.8468, 0.8099], ["Mg", 0.8904, 0.9443, 0.689], ["Y", 0.7207, 0.2443, 0.3852], ["O", 0.1971, 0.7422, 0.3318], ["O", 0.0639, 0.2471, 0.8271], ["O", 0.9612, 0.4252, 0.7708], ["Y", 0.1189, 0.0761, 0.6002], ["H", 0.1372, 0.7222, 0.1918], ["H", 0.6421, 0.61, 0.2086], ["H", 0.6438, 0.3703, 0.1909], ["H", 0.9825, 0.8021, 0.1959], ["H", 0.3404, 0.4593, 0.8941], ["H", 0.3647, 0.9116, 0.9161], ["H", 0.6436, 0.5117, 0.9048], ["H", 0.1091, 0.632, 0.8959]]}, "definitions": "The barrier for holes is the channel's valence edge less the insulator's, and that for electrons is the insulator's conduction edge less the channel's. By our own rule, the glass's valence edge passes over one filled level for every 20 anions, which in oxides usually puts it 0.2 to 0.7 eV under the highest, and with nitrogen can put it further. Its conduction edge passes over up to as many empty levels that are spread over fewer than ten atoms.", "notes_on_the_results": {"why_null": "Most of this design's stacks have no gap, so charge can cross their interfaces and pin the line-up. The mean barriers are left null, as are those of each stack with no gap."}, "run_times": ["r²SCAN and HSE06 on the channel in our DFT code, 2 runs (3 to 12 atoms): 22 to 28 s each on 16 vCPUs (AMD EPYC, Intel Xeon).", "melt, quench and vibrations of the glass with PET-MAD, 6 runs (111 atoms): 2,197 to 2,276 s each on 4 vCPUs (AMD EPYC).", "r²SCAN relaxation of the glass in our DFT code, 6 runs (111 atoms): 124 to 615 s each on 16 vCPUs (AMD EPYC, Intel Xeon).", "levels of the glass in our DFT code, once with HSE06 and twice with dielectric-dependent PBE0, 6 runs (111 atoms): 266 to 409 s each on 16 vCPUs (AMD EPYC).", "melt and quench of the film with PET-MAD, 16 runs (136 atoms): 1,553 to 2,861 s each on 4 vCPUs (AMD EPYC).", "relaxation of the sheet on the film with PET-MAD and D3, 16 runs (172 atoms): 192 to 574 s each on 4 vCPUs (AMD EPYC, Intel Xeon).", "r²SCAN+rVV10 relaxation of the stack in our DFT code, 16 runs (172 atoms): 74 to 234 s each on 16 vCPUs (AMD EPYC)."]}